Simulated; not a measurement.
{"formula": "ZrRuAs", "space_group": "P-62m", "property": "vacancy", "of": {"defect": "Zr vacancy", "charge": 0}, "method": {"name": "r²SCAN supercell, relaxed in a fixed cell", "program": "dft", "known_error": "In 25 pure metals the vacancy's energy was 0.3 eV from the measured one on average and up to 1.1 eV off; no alloy or metallic compound was checked, and of magnetic compounds only two oxides, whose O vacancies were 0.3 and 0.9 eV too high."}, "notes": ["It is in a supercell of 54 atoms that repeats every 10.3 Å.", "In the compound the chemical potential of Zr is at most its element's, and wherever it is lower, the vacancy costs less by as much."], "caution": "The crystal's structure or ground state is in some doubt; see the notes after the results.", "values": {"formation_energy_with_its_atom_put_in_its_element_eV": 2.2, "the_same_with_no_atom_moved_eV": 3.0, "element_as": "ω-Zr (space group P6/mmm, lower in r²SCAN than its usual form)", "change_of_net_moment_muB": 0.0}, "structure": {"cell": {"a": 6.59, "c": 3.926}, "sites": [["Zr", "3f", 0.4182, 0, 0], ["Ru", "3g", 0.7559, 0, 0.5], ["As", "1a", 0, 0, 0], ["As", "2d", "1/3", "2/3", 0.5]], "relaxed_in": "r²SCAN", "starting_structure": "a calculated one from the Materials Project"}, "ground_state": {"method": "r²SCAN", "program": "dft", "energy_above_hull_meV_per_atom": 7, "magnetic_order": "none"}, "notes_on_the_results": {"notes": ["Relaxing moves the nearest atoms: 5 As by 0.09 to 0.49 Å inwards; 6 Ru by 0.10 Å outwards on average. The only distance that shortens by 0.4 Å or more, to under 3.6 Å, is Ru–Ru, from 3.93 to 3.36 Å.", "A learned potential (PET-OMat) gave DFT its first guess, and found no other low minimum by pushing the atoms around this vacancy. From the undistorted crystal, DFT reached the same energy.", "The remaining notes are on the crystal's structure and ground state.", "The crystal lies 7 meV per atom above another structure of this formula, one built by analogy with a form of ZrRuP, in space group Pnma."]}, "run_times": {"this_property": ["The learned potential PET-OMat, relaxations of a supercell with a vacancy (53 atoms, 1 defect position): 27 s on 16 vCPUs (AMD EPYC).", "r²SCAN relaxation in a fixed cell, 3 runs (3×3×3 k-mesh): from 69 s (53 atoms, 6 steps) to 1.9 min (54 atoms, 7 steps) on 16 vCPUs (AMD EPYC), summing to 4.8 min.", "r²SCAN single point, 8 runs: from 36 s (9 atoms, 1,050 k-points) to 2.6 min (53 atoms, 175 k-points) on 16 vCPUs (AMD EPYC), summing to 11 min.", "r²SCAN single point (9 atoms, 162 k-points): 12 s on 4 vCPUs (AMD EPYC).", "Together these used 4.5 vCPU-hours.", "Its runs, timed or not, include those on the perfect crystal, but not any shared ones behind its element's energy."]}}